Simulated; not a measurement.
{"formula": "MoSeS", "space_group": "P-6m2", "property": "vacancy", "of": {"defect": "Se vacancy", "charge": 0}, "method": {"name": "r²SCAN+rVV10 supercell, relaxed in a fixed cell", "program": "dft", "known_error": "In 25 pure metals the vacancy's energy was 0.3 eV from the measured one on average and up to 1.1 eV off, and five vacancies other than O's in compounds with a gap were 0.2 to 1.1 eV too low; no alloy or metallic compound was checked, and of magnetic compounds only two oxides, whose O vacancies were 0.3 and 0.9 eV too high."}, "notes": ["It is in a supercell of 72 atoms that repeats every 11.2 Å.", "In the compound the chemical potential of Se is at most its element's, and wherever it is lower, the vacancy costs less by as much.", "Only the neutral defect was calculated, though in a crystal with a gap a charged one may cost less."], "caution": "The crystal's structure or ground state is in some doubt; see the notes after the results.", "structure": {"cell": {"a": 3.237, "c": 12.766}, "sites": [["Mo", "1a", 0, 0, 0], ["Mo", "1d", "1/3", "2/3", 0.5], ["Se", "2g", 0, 0, 0.3683], ["S", "2h", "1/3", "2/3", 0.1204]], "relaxed_in": "r²SCAN+rVV10", "starting_structure": "a calculated one from the Alexandria database"}, "values": {"formation_energy_with_its_atom_put_in_its_element_eV": 2.66, "the_same_with_no_atom_moved_eV": 2.96, "element_as": "trigonal Se (space group P3_121)", "change_of_net_moment_muB": 0.0}, "ground_state": {"method": "r²SCAN+rVV10", "program": "dft", "energy_above_hull_meV_per_atom": 13, "magnetic_order": "none"}, "notes_on_the_results": {"notes": ["Relaxing moves the nearest atoms: 3 Mo by 0.04 Å inwards.", "The crystal's gap in r²SCAN+rVV10 is 0.65 eV, and the vacancy leaves no level deep in it, and no free electrons or holes. Its filled levels lie in the valence band or near it, so any electrons that it frees lie that low, which doesn't rule out a deep donor.", "A learned potential (PET-OMat) gave DFT its first guess, and found no other low minimum by pushing the atoms around this vacancy.", "The remaining notes are on the crystal's structure and ground state.", "At its size, the gap in r²SCAN+rVV10 is typically 20 to 40% too narrow, by our tests, and can be under half the real one."]}, "run_times": {"this_property": ["The learned potential PET-OMat, relaxations of a supercell with a vacancy (71 atoms, 1 defect position): 40 s on 16 vCPUs (AMD EPYC).", "r²SCAN+rVV10 relaxation in a fixed cell, 2 runs (2×2×2 k-mesh): 34 s (72 atoms, 4 steps) and 50 s (71 atoms, 7 steps) on 16 vCPUs (AMD EPYC).", "r²SCAN+rVV10 single point, 4 runs (71 atoms): from 19 s (2×2×2 k-mesh) to 64 s (48 k-points) on 16 vCPUs (AMD EPYC), summing to 3.0 min.", "r²SCAN+rVV10 single point, 2 runs (6 atoms): 7 s (96 k-points) and 10 s (576 k-points) on 4 vCPUs (AMD EPYC).", "Together these used 82 vCPU-minutes.", "Its runs, timed or not, include those on the perfect crystal, but not any shared ones behind its element's energy."]}}